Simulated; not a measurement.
{"title": "H* + H* → H₂(g), with one atom from each of two neighbouring top atoms that aren't dimerised (GeH–H and GeH–H) on H-covered Si(001)-2×1", "sort": "recombinative desorption", "process": "epitaxy on Si from the vapour, or its doping, pretreatment or contamination", "equation": "H* + H* → H₂(g)", "surface": "H-covered Si(001)-2×1: rows of dimers, of which one in eight is opened into two units like those of the dihydride. Each dangling bond bears H. The site is two neighbouring top atoms that aren't dimerised (Ge and Ge), which each bear H. Each also has an outer H. In this step one atom leaves each of the two, so that they can dimerise. Both can instead leave one of them, which for H₂ on Si has a far lower barrier, so this needn't be the face's own. In the equation, * marks a group on the surface.", "series": [{"series": "recombinative desorption, as the site changes (reaction: H* + H* → H₂(g); crystal: Si; face: (001)-2×1; cover of the other sites: H; site's atoms: Ge and Ge)", "what_changes": "the site", "here": "with one atom from each of two neighbouring top atoms that aren't dimerised (GeH–H and GeH–H)"}, {"series": "recombinative desorption, as the site's atoms change (reaction: H* + H* → H₂(g); crystal: Si; face: (001)-2×1; cover of the other sites: H; site: two neighbouring top atoms that aren't dimerised)", "what_changes": "the site's atoms", "here": "with one atom from each of two neighbouring top atoms that aren't dimerised (GeH–H and GeH–H)"}, {"series": "recombinative desorption, as the reaction changes (crystal: Si; face: (001)-2×1; cover of the other sites: H; site: two neighbouring top atoms that aren't dimerised; site's atoms: Ge and Ge)", "what_changes": "the reaction", "here": "H* + H* → H₂(g), with one atom from each of two neighbouring top atoms that aren't dimerised (GeH–H and GeH–H)"}], "method": {"slab": "The slab has 7 atomic layers, and was built at the bulk's r²SCAN+rVV10 lattice constants. Its lowest two layers are held, as is the underside's ending of H. The top's reconstruction and cover were chosen, and weren't tested against others. For this record DFT relaxed all but the 64 held atoms of the slab's 162 (Ge₂Si₁₁₀H₅₀), in a periodic cell of 15.37 by 15.37 Å at 90° (2.36 nm²) that is 25 Å high.", "dft": "Plane-wave PAW DFT in our DFT code, with a cutoff of 510 eV (around which the plane waves fade out), the single k-point (0.25, 0.25), Gaussian smearing of 0.02 eV and a dipole correction. Each gas is one molecule in a box, at the same cutoff. Structures were converged on r²SCAN+rVV10's own forces, to 0.03 eV/Å unless a doubt says otherwise, by our optimiser, in which a learned potential only chooses the next point. Each energy is then a single point with a search for lower electronic states, magnetic ones included. The values in HSE06-D3(BJ), rev-vdW-DF2 and RPBE are such single points on r²SCAN+rVV10's structures, and not those methods' own minima or saddles. RPBE has no dispersion term, so can put a state that dispersion binds, as it does a large adsorbed molecule, far too high.", "search": "Paths were searched with the potential PET-MAD (PET-MAD-S 1.6, learned from r²SCAN without spin), with D3(BJ) added. From 1 choice of reacting atoms it relaxed 95 poses with the bonds half made, tried to climb from 2 of them to saddles, and drove the bonds from 10 other starts, and found 11 paths, repeats included. 3 of the lowest paths were then tried in DFT. The record gives one that runs downhill from the gas if there is one, and otherwise the lowest, preferring those without side reactions. Each saddle has a negative curvature in DFT, and was followed down on both sides. A lower path, or another reaction altogether, may exist.", "clusters": "A value “on a cluster” is the slab's in HSE06-D3(BJ), plus the named method's less HSE06-D3(BJ)'s on H16Ge2Si7, which is cut from each structure around the reacting atoms, with H on its 12 cut bonds. A gas is its own cluster. Those runs are our DFT code's, all-electron and scalar-relativistic, with the functionals in x2c-TZVPPall with added diffuse functions, and with no counterpoise correction. CCSD(T) is on restricted Hartree–Fock orbitals, with a frozen core and frozen natural orbitals, in x2c-TZVPPall, and MP2 adds the step to x2c-QZVPPall with diffuse functions, without extrapolating. Whatever the cluster leaves out, such as most of a molecule's binding by dispersion, stays the hybrid's.", "zero_point_terms": "They are harmonic, from the vibrations of 10 atoms at and around the reacting bonds, with all the others held. Each is for r²SCAN+rVV10's own states, and needn't suit a method whose value is between others."}, "known_errors": ["This sort of step missed our check against measurements. Against 6 measured barriers to the desorption of H₂ from Si, Ge and diamond, and of HCl and HBr from Ge, with zero-point terms added and the lowest of our mechanisms for each, r²SCAN+rVV10 was off by 0.33 eV on average (15% of their mean size), and too high in 4. On the same structures the error was 0.34 eV (15%) in HSE06-D3(BJ), 0.43 eV (19%) in rev-vdW-DF2, 0.49 eV (21%) in RPBE. Of 8 differences over 0.3 eV between those cases, r²SCAN+rVV10 had the right sign in 8, and was off by 0.63 eV (39%) on average. Most of the references rest on desorption peaks with an assumed prefactor, and are uncertain by about 15%. The largest misses, on diamond, are each for one mechanism. ", "In 94 random steps of this kind, a second search with two to four times the tries found a path more than 0.1 eV lower, or one with no barrier, in 6, where barriers averaged 1.0 eV. Six slower ones hadn't ended, and neither search can find a mechanism that wasn't among its routes.", "On our structures, mostly of non-metals, VASP's single points repeated 133 of r²SCAN+rVV10's barriers to 0.008 eV on average (1% of their mean size), and 159 reaction energies to 0.012 eV (1%). A finer k-mesh moved such values by under 0.01 eV on average (under 1%), and by 0.17 eV at most.", "Energies are electronic ones, extrapolated to no smearing, with no zero-point, thermal or entropy terms and no spin–orbit coupling. They hold for this slab and coverage, and the slab's size wasn't varied for this case."], "reacting_bonds": {"site_and_mechanism": "the two groups join and leave", "bonds_to_form": ["H161–H162"], "bonds_to_break": ["Ge11–H161", "Ge12–H162"], "pairs_that_the_search_drew_together": ["Ge11–Ge12"]}, "outcome": "One saddle was found on the path.", "values": [{"quantity": "barrier", "definition": "The energy of the saddle less that of the surface before the step.", "eV": {"r²SCAN+rVV10": 2.15, "CCSD(T) on a cluster": null, "HSE06-D3(BJ)": 2.17, "rev-vdW-DF2": 2.0, "RPBE": 1.96, "ωB97M-V on a cluster": null}, "agreement": "The slab's 3 methods with dispersion span 0.17 eV, or 8% of r²SCAN+rVV10's value.", "zero_point_term_to_add_eV": {"r²SCAN+rVV10": -0.15}}, {"quantity": "reverse barrier", "definition": "The energy of the saddle less that of the path's end.", "eV": {"r²SCAN+rVV10": 2.25, "CCSD(T) on a cluster": null, "HSE06-D3(BJ)": 2.26, "rev-vdW-DF2": 2.17, "RPBE": 2.34, "ωB97M-V on a cluster": null}, "agreement": "The slab's 3 methods with dispersion span 0.09 eV, or 4% of r²SCAN+rVV10's value.", "zero_point_term_to_add_eV": {"r²SCAN+rVV10": -0.04}}, {"quantity": "reaction energy", "definition": "The energy of the products apart less that of the surface before the step. It's negative where the step releases energy. The surface after was relaxed from this path's end, and may not be in its lowest form.", "eV": {"r²SCAN+rVV10": -0.08, "CCSD(T) on a cluster": -0.07, "HSE06-D3(BJ)": -0.05, "rev-vdW-DF2": -0.15, "RPBE": -0.37, "ωB97M-V on a cluster": -0.02}, "agreement": "The slab's 3 methods with dispersion agree on the sign, and span 0.10 eV. RPBE, without dispersion, has the same sign as r²SCAN+rVV10.", "zero_point_term_to_add_eV": {"r²SCAN+rVV10": -0.13}}, {"quantity": "reaction energy before anything leaves", "definition": "The energy of the path's end less that of the surface before the step.", "eV": {"r²SCAN+rVV10": -0.1, "CCSD(T) on a cluster": -0.1, "HSE06-D3(BJ)": -0.09, "rev-vdW-DF2": -0.17, "RPBE": -0.38, "ωB97M-V on a cluster": -0.04}, "agreement": "The slab's 3 methods with dispersion agree on the sign, and span 0.08 eV. RPBE, without dispersion, has the same sign as r²SCAN+rVV10.", "zero_point_term_to_add_eV": {"r²SCAN+rVV10": -0.11}}, {"quantity": "desorption energy of what leaves", "definition": "The energy of the products apart less that of the path's end. It includes the surface's relaxation afterwards, and no barrier to it was searched for.", "eV": {"r²SCAN+rVV10": 0.01, "CCSD(T) on a cluster": 0.03, "HSE06-D3(BJ)": 0.04, "rev-vdW-DF2": 0.03, "RPBE": 0.0, "ωB97M-V on a cluster": 0.03}, "agreement": "The slab's 3 methods with dispersion agree on the sign, and span 0.03 eV.", "zero_point_term_to_add_eV": {"r²SCAN+rVV10": -0.03}}], "rate_constants": {"about": "log₁₀ of rates in s⁻¹ over one saddle at one site, by harmonic transition-state theory. Each takes its method's energies, and r²SCAN+rVV10's quantum vibrations of the atoms that the zero-point terms cover, with those under 50 cm⁻¹ raised to that. The spread is that of the methods with dispersion. It isn't the whole error, since tunnelling, other paths, anharmonic motion and the other atoms' entropy are left out. None is given where a barrier is too low for the theory, or from a molecule that the method binds by under 3kT. They haven't been checked against measurements, and aren't rates of growth or etching.", "tables": [{"of": "From the surface before the step over the saddle.", "rates": [{"celsius": 400, "log10_per_second": {"r²SCAN+rVV10": -0.4, "HSE06-D3(BJ)": -0.5, "rev-vdW-DF2": 0.8, "RPBE": 1.1}, "spread_in_decades": 1.3}, {"celsius": 600, "log10_per_second": {"r²SCAN+rVV10": 3.3, "HSE06-D3(BJ)": 3.2, "rev-vdW-DF2": 4.2, "RPBE": 4.4}, "spread_in_decades": 1.0}, {"celsius": 800, "log10_per_second": {"r²SCAN+rVV10": 5.6, "HSE06-D3(BJ)": 5.5, "rev-vdW-DF2": 6.4, "RPBE": 6.5}, "spread_in_decades": 0.9}, {"celsius": 1000, "log10_per_second": {"r²SCAN+rVV10": 7.2, "HSE06-D3(BJ)": 7.2, "rev-vdW-DF2": 7.9, "RPBE": 8.0}, "spread_in_decades": 0.7}]}]}, "notes": ["CCSD(T) on a cluster gave no energy for the saddle. A closed shell or a doublet on the cluster can't stand for the slab's spin.", "ωB97M-V on a cluster gave no energy for the saddle. A closed shell or a doublet on the cluster can't stand for the slab's spin."], "states": {"about": "All of these are r²SCAN+rVV10's, unless a key names another method. An atom's number is its place in the cell, and a bonded neighbour is any atom within about 1.3 times the sum of the covalent radii, which at a saddle can be a mere contact. Energies count from the surface before the step, with any arriving gas far away. An imaginary wavenumber is from DFT's curvature along a direction that the optimiser's model gave, so its size is a lower limit. Stiff vibrations are the harmonic ones above 1300 cm⁻¹, of the atoms around the reacting bonds alone. Bader's charges are left out where their basins were doubtful, and on a slab with covalent bonds between like atoms, where their signs can mislead. Löwdin's are on another scale, and are too positive by the electrons that their orbitals miss, as their mean shows. Atoms' moments are Hirshfeld's. A slab's gap and edges are those of the whole thin slab at its k-points, surface states and underside included, so they aren't the material's own. Those points omit Γ, so they can overstate even the slab's gap, and serve only to compare states. Where a molecule has no bound empty level, its LUMO is a state of its box. The dipole is the whole cell's, and is positive where its positive end is on top.", "in_order": [{"state": "the surface before the step", "is": "a minimum", "energy_eV": 0.0, "lengths_Å": {"H161–H162": 2.19, "Ge11–H161": 1.53, "Ge12–H162": 1.53, "Ge11–Ge12": 4.11}, "stiff_vibrations_per_cm": [2073, 2073, 2104, 2120], "bonded_neighbours_Å": {"Ge11": "H161 1.53, H145 1.54, Si27 2.38, Si23 2.38", "Ge12": "H162 1.53, H146 1.54, Si24 2.38, Si28 2.38", "H161": "Ge11 1.53", "H162": "Ge12 1.53"}, "loewdin_charges_e": {"Ge11": 0.12, "Ge12": 0.12, "H161": -0.03, "H162": -0.03, "mean of all atoms": 0.04}, "gap_eV": {"r²SCAN+rVV10": 1.99, "HSE06-D3(BJ)": 2.45}, "band_edges_from_the_vacuum_eV": {"r²SCAN+rVV10": {"highest_filled": -5.38, "lowest_empty": -3.38}, "HSE06-D3(BJ)": {"highest_filled": -5.63, "lowest_empty": -3.18}}, "dipole_e_Å": 0.21}, {"state": "the path's start", "is": "a minimum", "energy_eV": 0.0, "lengths_Å": {"H161–H162": 2.2, "Ge11–H161": 1.53, "Ge12–H162": 1.53, "Ge11–Ge12": 4.12}}, {"state": "the saddle", "is": "a saddle", "energy_eV": 2.15, "lengths_Å": {"H161–H162": 0.77, "Ge11–H161": 2.5, "Ge12–H162": 2.55, "Ge11–Ge12": 4.18}, "angles_deg": {"Ge11–H161–H162": 136, "Ge12–H162–H161": 130}, "imaginary_wavenumber_per_cm": 424, "stiff_vibrations_per_cm": [1997, 2000, 3804], "bonded_neighbours_Å": {"Ge11": "H145 1.55, Si23 2.38, Si27 2.38", "Ge12": "H146 1.55, Si24 2.38, Si28 2.38", "H161": "H162 0.77", "H162": "H161 0.77"}, "loewdin_charges_e": {"Ge11": 0.04, "Ge12": 0.04, "H161": 0.02, "H162": 0.03, "mean of all atoms": 0.04}, "moments_muB": {"cell": 0.0, "Ge11": -0.51, "Ge12": 0.51}, "gap_eV": {"r²SCAN+rVV10": 1.16, "HSE06-D3(BJ)": 1.54}, "dipole_e_Å": 0.2}, {"state": "the path's end", "is": "a minimum", "energy_eV": -0.1, "lengths_Å": {"H161–H162": 0.74, "Ge11–H161": 4.22, "Ge12–H162": 3.95, "Ge11–Ge12": 2.49}, "stiff_vibrations_per_cm": [2064, 2070, 4423], "bonded_neighbours_Å": {"Ge11": "H145 1.53, Si23 2.39, Si27 2.39, Ge12 2.49", "Ge12": "H146 1.54, Si28 2.39, Si24 2.39, Ge11 2.49", "H161": "H162 0.74", "H162": "H161 0.74"}, "loewdin_charges_e": {"Ge11": 0.05, "Ge12": 0.05, "H161": 0.04, "H162": 0.04, "mean of all atoms": 0.04}, "gap_eV": {"r²SCAN+rVV10": 1.99, "HSE06-D3(BJ)": 2.44}, "dipole_e_Å": 0.21}, {"state": "the surface after the step", "is": "a minimum", "lengths_Å": {"Ge11–Ge12": 2.49}, "stiff_vibrations_per_cm": [2061, 2067], "bonded_neighbours_Å": {"Ge11": "H145 1.54, Si23 2.39, Si27 2.39, Ge12 2.49", "Ge12": "H146 1.54, Si24 2.39, Si28 2.39, Ge11 2.49"}, "loewdin_charges_e": {"Ge11": 0.05, "Ge12": 0.05, "mean of all atoms": 0.04}, "gap_eV": {"r²SCAN+rVV10": 1.99, "HSE06-D3(BJ)": 2.44}, "band_edges_from_the_vacuum_eV": {"r²SCAN+rVV10": {"highest_filled": -5.37, "lowest_empty": -3.38}, "HSE06-D3(BJ)": {"highest_filled": -5.62, "lowest_empty": -3.17}}, "dipole_e_Å": 0.21}, {"state": "the leaving gas", "is": "a molecule of H₂", "lengths_Å": {"H161–H162": 0.74}, "stiff_vibrations_per_cm": [4431], "bonded_neighbours_Å": {"H161": "H162 0.74", "H162": "H161 0.74"}, "loewdin_charges_e": {"H161": 0.04, "H162": 0.04, "mean of all atoms": 0.04}, "homo_lumo_gap_eV": {"r²SCAN+rVV10": 10.91, "HSE06-D3(BJ)": 11.49}}]}, "structures": {"about": "Positions in Å of the reacting groups and the atoms that hold them, with the vacuum along +z. The slab is periodic in its plane, so two bonded atoms may be printed a cell apart. The minima and saddles are r²SCAN+rVV10's.", "the path's start": "Ge11 7.55 7.69 15.13; Ge12 11.67 7.69 15.14; Si23 7.74 5.74 13.77; Si24 11.47 5.74 13.77; Si27 7.74 9.64 13.77; Si28 11.47 9.64 13.77; H145 6.13 7.69 15.72; H146 13.09 7.69 15.72; H161 8.51 7.69 16.32; H162 10.71 7.69 16.32", "the saddle": "Ge11 7.52 7.69 15.10; Ge12 11.70 7.69 15.09; Si23 7.75 5.73 13.77; Si24 11.47 5.72 13.77; Si27 7.75 9.65 13.77; Si28 11.47 9.65 13.77; H145 6.07 7.69 15.67; H146 13.13 7.69 15.68; H161 9.22 7.68 16.94; H162 9.98 7.67 16.97", "the path's end": "Ge11 8.36 7.69 15.03; Ge12 10.86 7.69 15.03; Si23 7.79 5.74 13.77; Si24 11.43 5.74 13.77; Si27 7.79 9.63 13.77; Si28 11.43 9.64 13.77; H145 7.80 7.69 16.46; H146 11.42 7.69 16.46; H161 9.30 7.50 19.15; H162 9.98 7.55 18.88"}, "run_times": ["relaxations with the learned potential PET-MAD and D3(BJ) (162 atoms): 37 s on 8 vCPUs (AMD EPYC).", "search for the step's paths with the learned potential PET-MAD and D3(BJ) (162 atoms): 745 s on 16 vCPUs (AMD EPYC).", "r²SCAN+rVV10 relaxation in our DFT code, with the learned potential PET-MAD choosing the steps, 2 runs (160 to 162 atoms): 48 to 50 s each on 16 vCPUs (AMD EPYC).", "r²SCAN+rVV10 single point in our DFT code, with a search for lower electronic states, 6 runs (160 to 162 atoms): 88 to 289 s each on 16 vCPUs (AMD EPYC).", "r²SCAN+rVV10 search for saddles and their ends in our DFT code, with the learned potential PET-MAD choosing the steps (162 atoms): 2,099 s on 16 vCPUs (AMD EPYC).", "r²SCAN+rVV10 relaxation of a molecule in our DFT code, with the learned potential PET-MAD choosing the steps (2 atoms): 9 s on 8 vCPUs (AMD EPYC).", "r²SCAN+rVV10 single point of a molecule in our DFT code, with a search for lower electronic states (2 atoms): 15 s on 8 vCPUs (AMD EPYC).", "rev-vdW-DF2 single point of a molecule in our DFT code, with a search for lower electronic states (2 atoms): 10 s on 8 vCPUs (AMD EPYC).", "RPBE single point of a molecule in our DFT code, with a search for lower electronic states (2 atoms): 5 s on 8 vCPUs (AMD EPYC).", "HSE06-D3(BJ) single point of a molecule in our DFT code, with a search for lower electronic states (2 atoms): 8 s on 8 vCPUs (AMD EPYC).", "rev-vdW-DF2 single point in our DFT code, with a search for lower electronic states (162 atoms): 64 s on 16 vCPUs (AMD EPYC).", "RPBE single point in our DFT code, with a search for lower electronic states (162 atoms): 63 s on 16 vCPUs (AMD EPYC).", "HSE06-D3(BJ) single point in our DFT code, with a search for lower electronic states (162 atoms): 23 s on one H200.", "rev-vdW-DF2 single points on 3 structures in our DFT code, with a search for lower electronic states (162 atoms): 285 s on 16 vCPUs (AMD EPYC).", "RPBE single points on 3 structures in our DFT code, with a search for lower electronic states (162 atoms): 285 s on 16 vCPUs (Intel Xeon).", "HSE06-D3(BJ) single points on 3 structures in our DFT code, with a search for lower electronic states (162 atoms): 61 s on one H200.", "r²SCAN+rVV10 force constants by finite differences in our DFT code, 4 runs (160 to 162 atoms): 496 to 2,282 s each on 16 vCPUs (AMD EPYC).", "r²SCAN+rVV10 force constants by finite differences in our DFT code (2 atoms): 22 s on 8 vCPUs (AMD EPYC).", "single points of a molecule or a capped cluster in HSE06-D3(BJ), ωB97M-V, r²SCAN+rVV10, in a triple-zeta basis, in our DFT code, 4 runs (2 to 25 atoms): 7 to 49 s each on 8 vCPUs (AMD EPYC).", "CCSD(T) of a molecule or a capped cluster in a triple-zeta basis, with MP2 in a quadruple-zeta one, in our DFT code, 3 runs (23 to 25 atoms): 159 to 196 s each on 32 vCPUs (AMD EPYC).", "CCSD(T) of a molecule or a capped cluster in a triple-zeta basis, with MP2 in a quadruple-zeta one, in our DFT code (2 atoms): 6 s on 8 vCPUs (AMD EPYC)."]}